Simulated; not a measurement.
{"formula": "LiV3O8", "space_group": "P2_1/m", "property": "the optical frequencies, with the atoms that move in each", "method": {"name": "lattice dynamics at Γ, starting from the crystal as relaxed in BLYP", "program": "our DFT code", "run_in": "BLYP", "as_run": ["Our DFT code calculated the vibrations at Γ by perturbation theory in BLYP, for the relaxed crystal."], "in_general": "The harmonic frequencies at the zone centre of the primitive cell are calculated in the ground state's own method and magnetic order, for a metal or an insulator. They leave out the longitudinal shift, anharmonicity and the rest of the zone, so they can't show that a crystal is stable. Against 15 or more crystals' measurements, r²SCAN's and HSE06's highest frequency was typically 2 or 3% off, more if soft. Our DFT code gives the force constants, or VASP the forces on displaced atoms, from which our own scripts take them. The scripts impose the crystal's symmetry and the acoustic sum rule, and find the modes.", "caveats": ["An imaginary frequency means that in BLYP the crystal would distort along that vibration."]}, "notes": ["Our DFT code calculated the vibrations at Γ by perturbation theory in BLYP, for the relaxed crystal."], "caution": "Some of these results are doubtful; see the notes after them.", "structure": {"cell": {"a": 7.01, "b": 3.594, "c": 12.044, "beta": 104.69}, "sites": [["Li", "2e", 0.1782, 0.25, 0.1814], ["V", "2e", 0.6923, 0.25, 0.0366], ["V", "2e", 0.7274, 0.25, 0.3103], ["V", "2e", 0.8765, 0.25, 0.5839], ["O", "2e", 0.0494, 0.25, 0.4257], ["O", "2e", 0.1852, 0.25, 0.6751], ["O", "2e", 0.3962, 0.25, 0.962], ["O", "2e", 0.504, 0.25, 0.2321], ["O", "2e", 0.6823, 0.25, 0.4564], ["O", "2e", 0.7781, 0.25, 0.692], ["O", "2e", 0.8167, 0.25, 0.9386], ["O", "2e", 0.8584, 0.25, 0.1707]], "relaxed_in": "BLYP", "starting_structure": "a calculated one from the Materials Project"}, "values": {"lowest_optical_vibration_at_Γ_in_cm⁻¹": -109, "highest_vibration_at_Γ_without_the_longitudinal_shift_in_cm⁻¹": 1007}, "notes_on_the_results": {"notes": ["Optical vibrations at Γ in cm⁻¹, each with the element that has the largest share of its kinetic energy: 109i (94% Li), 109i (92% Li), 45 (77% V), 58 (70% V), 63 (62% O), 68 (49% V), 80 (66% V), 95 (63% V), 118 (75% V), 124 (40% O), 133 (52% O), 150 (75% Li), 158 (59% V), 160 (42% Li), 160 (54% O), 178 (77% Li), 181 (44% O), 192 (55% O), 195 (77% O), 200 (51% Li), 205 (58% O), 212 (59% O), 233 (60% O), 237 (82% O), 240 (81% O), 241 (79% O), 242 (92% O), 250 (76% O), 252 (77% O), 257 (74% O), 262 (84% O), 271 (71% O), 274 (77% O), 275 (83% O), 278 (72% O), 288 (62% O), 295 (94% O), 305 (91% O), 307 (81% O), 308 (90% O), 312 (75% O), 366 (83% O), 372 (85% O), 413 (94% O), 414 (97% O), 426 (88% O), 443 (97% O), 450 (79% O), 456 (87% O), 461 (81% O), 478 (85% O), 480 (85% O), 513 (100% O), 528 (74% O), 556 (69% O), 568 (99% O), 578 (66% O), 600 (99% O), 686 (86% O), 693 (81% O), 703 (97% O), 779 (74% O), 793 (82% O), 921 (74% O), 940 (75% O), 956 (74% O), 956 (75% O), 994 (74% O), 1007 (74% O). In a polar crystal these are the transverse frequencies.", "An imaginary frequency means that in BLYP the crystal would distort along that vibration. Moving the atoms along the vibration at 109i cm⁻¹ would lower the space group to P-1.", "With an imaginary vibration, no element's frequency in step with its copies is given, nor the root mean square of all."]}, "run_times": {"this_calculation": ["Our DFT code, BLYP DFPT Γ-point phonons with their ground state (24 atoms, 60 k-points): 2.1 min on 16 vCPUs (AMD EPYC)."]}}